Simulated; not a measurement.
{"formula": "RbInThBr6", "space_group": "P-31c", "property": "relaxed structure and formation energy", "method": {"name": "r²SCAN+rVV10", "program": "our DFT code"}, "notes": ["A learned potential took the relaxation's first steps, and DFT finished it. No distortion of lower symmetry was looked for, except any that an order of spins or orbitals brings, so the crystal may be unstable against one.", "The values with spin–orbit coupling rest on a further run, with no atom moved. All the others leave it out. In our tests on ThN and ThTe, the coupling raised the formation energy by 0.01 eV per atom in our DFT code, but by 0.06 and 0.03 in VASP.", "The hull is built from a list of measured and predicted phases of these elements, in the same method. Most of those were relaxed by a learned potential and then loosely by DFT, which in a few left the potential's cell as it was.", "In our tests the cohesive energies of Th to Cm missed by up to 1 eV per atom.", "The formation energy is relative to bcc Rb, fcc In, fcc Th and solid Br₂.", "Our list of phases has no other structure of this formula, so none was compared.", "Thorium has no stable isotope, so this crystal is radioactive.", "The gap of a halide in r²SCAN+rVV10 is typically 25 to 35% too narrow, by our tests.", "With spin–orbit coupling a gap in r²SCAN+rVV10 is usually too narrow, so it needn't be nearer the real one than the gap without."], "values": {"formation_energy_eV_per_atom": -1.678, "energy_above_hull_meV_per_atom": 58, "cohesive_energy_eV_per_atom": 3.76, "band_gap_eV": 3.42, "gap_is_direct": true, "least_direct_gap_eV": 3.42, "density_g_per_cm3": 4.11, "volume_Å3_per_atom": 40.97, "magnetic_order": "none", "formation_energy_with_spin_orbit_eV_per_atom": -1.674, "band_gap_with_spin_orbit_eV": 3.31, "least_direct_gap_with_spin_orbit_eV": 3.31, "dimensions_of_bonding": 3, "is_polar": false, "nearest_neighbours_Å": {"Th–Br": 2.84, "In–Br": 3.25, "Rb–Br": 3.39}, "neighbours": {"Rb": "6 Br at 3.39 Å [RbBr₆ octahedron, angles 81 to 99°]", "In": "6 Br at 3.25 Å [InBr₆ octahedron, angles 73 to 98°]", "Th": "6 Br at 2.84 Å [ThBr₆ octahedron]", "Br": "1 Th at 2.84 Å, 1 In at 3.25 Å and 1 Rb at 3.39 Å"}, "lowest_mixture_of_other_formulas": [{"formula": "In2ThBr6", "space_group": "C2/c", "share_of_atoms": 0.5, "formation_energy_eV_per_atom": -1.43, "structure_is_from": "the Materials Project"}, {"formula": "Rb2ThBr6", "space_group": "C2/c", "share_of_atoms": 0.5, "formation_energy_eV_per_atom": -2.041, "structure_is_from": "our own calculations"}], "energy_above_that_mixture_meV_per_atom": 58}, "structure": {"cell": {"a": 8.111, "c": 12.941}, "sites": [["Rb", "2b", 0, 0, 0], ["In", "2c", "1/3", "2/3", 0.25], ["Th", "2d", "2/3", "1/3", 0.25], ["Br", "12i", 0.0381, 0.3841, 0.6257]], "relaxed_in": "r²SCAN+rVV10", "before_relaxation": {"source": "a calculated one from the Alexandria database", "space_group": "P-31c", "cell": {"a": 8.188, "c": 14.092}, "sites": [["Rb", "2b", 0, 0, 0], ["In", "2c", "1/3", "2/3", 0.25], ["Th", "2d", "2/3", "1/3", 0.25], ["Br", "12i", 0.0416, 0.3853, 0.6343]]}}, "notes_on_the_results": {"notes": ["Through its 6 Br, In shares edges with 3 Th. Through its 6 Br, Th shares edges with 3 In. That count leaves out Rb.", "No moments survive from a start with parallel spins.", "The band gap is direct, at M. The valence bands are as high at a point near k = (0.52, −0.26, 0.07), to within 0.01 eV. Here k is in the reciprocal axes of the conventional cell."], "on_the_method": {"known_error": "On compounds with a large volume per atom in our tests, it missed measured formation enthalpies by 0.06 eV per atom and volumes by 1.7% on average. Its competing phases and elements may have used any of our builds. Put on one zero, their energies agreed within 0.13 meV per atom in nine of ten, but about one magnetic run in fifty ended in another state."}}, "run_times": {"relaxation_and_ground_state": ["The learned potential PET-MAD, first guess at the structure, which DFT may not use (18 atoms): 9 s on 4 vCPUs (AMD EPYC).", "Our DFT code, r²SCAN+rVV10 single point, 2 runs (18 atoms): 16 s (12 k-points) and 34 s (18 k-points, spin-polarised) on 4 vCPUs (Intel Xeon).", "Our DFT code, r²SCAN+rVV10 relaxation, 3 runs (18 atoms): from 10 s (18 k-points, 2 steps) to 22 s (18 k-points, 6 steps) on 16 vCPUs (Intel Xeon), summing to 48 s.", "Our DFT code, r²SCAN+rVV10 single point with band energies, 2 runs (18 atoms, 18 k-points): 14 s (bands at 29 k-points) and 17 s (bands at 33 k-points) on 16 vCPUs (Intel Xeon).", "Our DFT code, r²SCAN+rVV10+SOC single point with band energies, 2 runs (18 atoms, 12 k-points): 25 s (bands at 11 k-points) and 25 s (with a search for the band edges over many further k-points) on 16 vCPUs (Intel Xeon).", "Together these used 38 vCPU-minutes."]}}